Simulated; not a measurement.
{"formula": "Zn2OsCl8", "space_group": "P-1", "property": "relaxed structure and formation energy", "method": {"name": "r²SCAN+rVV10", "program": "dft", "known_error": "On layered crystals in our tests, it missed measured formation enthalpies by 0.08 eV per atom and volumes by 1.9% on average. Its competing phases and elements may have used any of our builds. Put on one zero, their energies agreed within 0.13 meV per atom in nine of ten, but about one magnetic run in fifty ended in another state."}, "notes": ["The values with spin–orbit coupling rest on a further run, with no atom moved and the spins started along c. All the others leave it out.", "The hull is built from a list of measured and predicted phases of these elements, in the same method. Most of those were relaxed by a learned potential and then loosely by DFT, which in a few left the potential's cell as it was.", "In our tests the cohesive energies of 22 transition metals missed by 0.4 eV per atom on average, and a compound carries its elements' errors in proportion.", "A label such as Cl1 counts that element's sites, in the structure's order.", "The formation energy is relative to hcp Zn, hcp Os and Cl₂ molecules.", "Our list of phases has no other structure of this formula, so none was compared.", "Its gap is called direct or indirect in the zone of the magnetic cell, which is twice as large as the crystal's primitive cell and folds its bands.", "Without a U, the gap in r²SCAN+rVV10 of a compound with moments on an open d shell can be several times too narrow.", "With spin–orbit coupling a gap in r²SCAN+rVV10 is usually too narrow, so it needn't be nearer the real one than the gap without.", "The magnetic orders were compared without spin–orbit coupling, which is strong on Os, and can change which is lowest.", "r²SCAN+rVV10 can choose the wrong magnetic order, or give one to a crystal that really has none."], "caution": "Some of these results are doubtful; see the notes after them.", "values": {"formation_energy_eV_per_atom": -1.064, "energy_above_hull_meV_per_atom": 20, "cohesive_energy_eV_per_atom": 3.11, "band_gap_eV": 0.58, "gap_is_direct": true, "least_direct_gap_eV": 0.58, "density_g_per_cm3": 3.99, "volume_Å3_per_atom": 22.89, "magnetic_order": "antiferromagnetic", "kind_of_order_is_decided_in_this_method": true, "net_moment_μB_per_formula_unit": 0.0, "formation_energy_with_spin_orbit_eV_per_atom": -1.066, "band_gap_with_spin_orbit_eV": 0.47, "dimensions_of_bonding": 2, "is_polar": false, "nearest_neighbours_Å": {"Os–Cl": 2.31, "Zn–Cl": 2.31}, "neighbours": {"Zn": "6 Cl (5 at 2.31 to 2.51 and 1 at 2.89 Å) [ZnCl₆ octahedron, uneven bonds, angles 75 to 104°]", "Os": "6 Cl (2 at 2.31 and 4 at 2.34 Å) [OsCl₆ octahedron, angles 86 to 94°]", "Cl1": "1 Os at 2.34 Å and 1 Zn at 2.39 Å (Os–Cl–Zn 98°)", "Cl2": "1 Os at 2.31 Å and 1 Zn at 2.51 Å (Os–Cl–Zn 103°)", "Cl3": "1 Os at 2.34 Å and 2 Zn at 2.51 and 2.89 Å", "Cl4": "2 Zn at 2.31 and 2.33 Å (85° apart)"}, "shortest_distances_of_other_pairs_Å": {"Zn–Zn": 3.13, "Zn–Os": 3.56}, "lowest_mixture_of_other_formulas": [{"formula": "ZnCl2", "space_group": "P4_2/nmc", "share_of_atoms": 0.545, "formation_energy_eV_per_atom": -1.424, "structure_is_from": "the Materials Project"}, {"formula": "OsCl4", "space_group": "Cmmm", "share_of_atoms": 0.455, "formation_energy_eV_per_atom": -0.676, "structure_is_from": "the Materials Project"}], "energy_above_that_mixture_meV_per_atom": 20}, "structure": {"cell": {"a": 6.073, "b": 6.69, "c": 6.876, "alpha": 64.33, "beta": 89.47, "gamma": 89.9}, "sites": [["Zn", "2i", 0.4752, 0.7203, 0.2898], ["Os", "1a", 0, 0, 0], ["Cl", "2i", 0.1637, 0.6507, 0.1176], ["Cl", "2i", 0.1707, 0.1102, 0.6676], ["Cl", "2i", 0.3145, 0.1029, 0.1298], ["Cl", "2i", 0.3547, 0.6165, 0.6404]], "relaxed_in": "r²SCAN+rVV10", "before_relaxation": {"source": "a calculated one from the Alexandria database", "space_group": "C2/m", "cell": {"a": 14.655, "b": 7.135, "c": 6.123, "beta": 90.52}, "sites": [["Zn", "4i", 0.1572, 0, 0.4204], ["Os", "2a", 0, 0, 0], ["Cl", "4i", 0.1375, 0, 0.8108], ["Cl", "4i", 0.3035, 0, 0.3756], ["Cl", "8j", 0.0627, 0.2244, 0.2408]]}}, "notes_on_the_results": {"notes": ["A learned potential took the first steps in at least one of the crystal's relaxations, and DFT finished the one that gave this structure. No distortion of lower symmetry was looked for, except any that an order of spins or orbitals brings, so the crystal may be unstable against one.", "The crystal's relaxation began in space group C2/m with 11 atoms in the primitive cell, and didn't keep that symmetry.", "Through its 6 Cl, Zn shares edges with 2 Zn and 2 Os. Through its 6 Cl, Os shares edges with 4 Zn.", "The strongest bonds, judged by their lengths, form layers, and the shortest contact between those is Cl–Cl at 3.56 Å.", "By the formula's charges, its Os has four 5d electrons, and in an octahedron spin–orbit coupling usually leaves such an ion with no moment (J = 0). So the real crystal may well have no moments on Os, and no order of them. In our tests K₂OsBr₆ and Ba₂YIrO₆ kept their moments even with the coupling, though both are really non-magnetic (Warzanowski et al., doi:10.1103/PhysRevB.108.125120, 2023; and Hammerath et al., arXiv:1707.06027, 2017)."]}, "run_times": {"relaxation_and_ground_state": ["The learned potential PET-MAD, first guess at the structure, which DFT may not use (11 atoms): 12 s on 4 vCPUs (Intel Xeon).", "r²SCAN+rVV10 single point, 7 runs (11 atoms): from 6 s (48 k-points, light settings) to 13 s (36 k-points, spin-polarised) on 4 vCPUs, summing to 61 s.", "r²SCAN+rVV10 single point, 23 runs (spin-polarised): from 4 s (22 atoms, 24 k-points, light settings) to 20 s (11 atoms, 144 k-points, light settings) on 16 vCPUs, summing to 3.7 min.", "r²SCAN+rVV10 relaxation, 10 runs (spin-polarised): from 8 s (11 atoms, 144 k-points, 2 steps) to 46 s (22 atoms, 72 k-points, 13 steps) on 16 vCPUs, summing to 4.3 min.", "r²SCAN+rVV10 single point, 14 runs (spin-polarised): from 23 s (22 atoms, 32 k-points, light settings) to 3.1 min (22 atoms, 90 k-points) on 4 vCPUs (Intel Xeon), summing to 16 min.", "r²SCAN+rVV10 relaxation, 3 runs (22 atoms, spin-polarised): from 14 s (40 k-points, 2 steps) to 3.6 min (90 k-points, 2 steps) on 16 vCPUs (Intel Xeon), summing to 4.7 min.", "r²SCAN+rVV10 single point with band energies, 2 runs (22 atoms, 90 k-points, spin-polarised): 53 s (bands at 155 k-points) and 3.7 min (bands at 31 k-points) on 16 vCPUs (Intel Xeon).", "r²SCAN+rVV10 single point with band energies (22 atoms, 24 k-points, bands at 17 k-points, spin-polarised): 65 s on 4 vCPUs (Intel Xeon).", "r²SCAN+rVV10+SOC single point with band energies, 2 runs (22 atoms, 24 k-points): 9.2 min (bands at 17 k-points) and 80 min (with a search for the band edges over many further k-points) on 16 vCPUs (Intel Xeon).", "Together these used 30 vCPU-hours."]}}